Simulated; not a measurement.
{"material": "amorphous Zn₆₁In₃₉ oxide", "family": "amorphous oxide semiconductors", "design": {"base": "In", "second": "Zn", "second_percent": 61, "third": null, "third_percent": 0, "fourth": null, "fourth_percent": 0}, "nominal_atomic_percent": {"In": 17.77, "O": 54.44, "Zn": 27.79}, "method": "One cell of this glass, which learned potentials quenched from the melt and DFT then relaxed. One cell's values scatter about the glass's. Springs kept the hot anions from pairing. So fast a quench leaves more disorder than a real glass has, and the composition may really crystallise or unmix. VASP then calculated the cells in r²SCAN+rVV10 at one k-point, without spin. A cell counts as relaxed if no force is over 0.15 eV/Å. A learned potential proposes how the ions follow a strain or a field, and directions in which it slides are pinned. That can leave one cell's modulus a fifth too high. The moduli are Voigt's averages, an upper bound. Neighbours are counted within 1.32 times the cation's usual distance to its three nearest anions, and their means are over the cations. The mean bond length averages each kind of bond's median. The formation energy is from the elements' crystals and molecules, whose runs had their own cutoff and k-meshes, with no correction. The electrons' responses are plain r²SCAN's. ε∞ is from our DFT code, by perturbation theory on a 3×3×3 mesh, with the cells as VASP had relaxed them. The ions' part of κ is VASP's, with Born charges from a finite field at one k-point. The spectrum is VASP's, of independent electrons on a 3×3×3 mesh, with the empty bands raised by HSE06's shift. Tauc's line is fitted where α is 30,000 to 200,000 per cm, and no gap is given where it ends well below the cells' lowest transitions. The index is at 633 nm, from our DFT code's ε∞, with that spectrum's dispersion.", "check_against_measurements": {"summary": "Against measurements on dense films and bulk glasses of oxides and oxynitrides, this method's mean error, and its root-mean-square error in a change, were: density 1% low and 5% (45 cases); Young's modulus 18% low and 21% (29 cases); index 1% high and 3% (34 cases); dielectric constant κ 3% low and 37% (76 cases); Tauc gap 13% low and 23% (31 cases, and 1 with no value). Over amorphous materials of all sorts, they were 1% high and 2% for 50 bond lengths, and 1% high and 13% for 53 coordination numbers. No formation energy or thermal conductivity was compared. Those cases had ε∞ from VASP's finite field at one k-point, so the index and κ with our DFT code's ε∞ haven't been compared with measurements.", "properties": {"density": {"bar": "met", "least_change_taken_as_resolved": "12%"}, "Young's modulus": {"bar": "missed, with an error in a change of 21% (23% among films), against a bar of 11% and 64% for predicting no change", "least_change_taken_as_resolved": "26%"}, "refractive index": {"bar": "missed, with an error in a change of 4.1% among films, against a bar of 3.5% and 19% for predicting no change", "least_change_taken_as_resolved": "7%"}, "dielectric constant κ": {"bar": "missed, with an error in a change of 37% (45% among films), against a bar of 15% and 90% for predicting no change", "least_change_taken_as_resolved": "57%"}, "mean bond length": {"bar": "missed, with an error in a change of 2.7% among films, against a bar of 2% and 22% for predicting no change", "least_change_taken_as_resolved": "4%"}, "mean coordination number": {"bar": "missed, with an error in a change of 13% (15% among films), against a bar of 10% and 69% for predicting no change", "least_change_taken_as_resolved": "17%"}}}, "atoms_in_the_cell": {"In": 18, "O": 55, "Zn": 28}, "density_g_per_cm3": 6.44, "youngs_modulus_gpa": 108.889, "mean_coordination": 4.783, "mean_bond_length_angstrom": 2.076, "formation_energy_ev_per_atom": -1.654, "static_dielectric_constant": 14.371, "refractive_index": 2.285, "bulk_modulus_gpa": 129.936, "shear_modulus_gpa": 40.023, "electronic_dielectric_constant": 4.71, "hse06_gap_between_levels_at_gamma_ev": 1.869, "failures": [], "structure_from_the_learned_potential": {"cubic_cell_side_angstrom": 10.745, "positions_angstrom": {"In": [[1.141, 10.256, 4.137], [4.057, 5.094, 5.656], [9.909, 7.723, 6.332], [1.364, 7.425, 2.176], [4.148, 5.73, 10.46], [6.566, 3.317, 4.477], [9.303, 4.692, 2.19], [6.506, 6.195, 1.849], [9.114, 8.997, 9.204], [4.709, 0.764, 6.127], [6.734, 9.202, 6.435], [4.812, 2.647, 0.908], [1.616, 5.456, 7.703], [1.43, 8.127, 9.896], [6.997, 5.875, 7.768], [4.526, 3.142, 8.434], [2.371, 0.447, 0.906], [1.669, 2.239, 6.856]], "O": [[4.404, 3.631, 4.142], [1.221, 1.727, 10.507], [5.755, 2.606, 6.677], [8.695, 9.319, 7.146], [8.042, 7.621, 1.686], [6.037, 2.328, 9.89], [7.322, 9.745, 10.207], [8.537, 3.153, 5.543], [10.505, 9.978, 10.363], [0.127, 8.115, 8.242], [0.065, 7.249, 0.463], [10.681, 8.847, 2.946], [5.569, 4.971, 9.046], [5.111, 4.727, 1.369], [7.547, 5.029, 3.413], [10.469, 6.08, 3.236], [9.101, 2.089, 10.637], [6.422, 2.267, 2.309], [7.949, 5.074, 0.591], [2.623, 8.628, 3.596], [8.42, 10.678, 2.178], [2.39, 8.975, 0.814], [2.635, 5.894, 1.424], [0.863, 8.846, 5.721], [5.764, 10.583, 7.838], [2.666, 0.873, 5.209], [0.291, 5.88, 6.157], [3.63, 1.568, 2.329], [4.284, 0.194, 0.042], [6.421, 0.771, 4.686], [8.426, 6.291, 6.26], [5.263, 7.448, 0.272], [3.409, 3.638, 10.299], [4.761, 9.289, 5.641], [1.066, 3.064, 4.82], [8.094, 7.141, 9.278], [2.258, 6.153, 9.515], [5.478, 9.602, 2.374], [7.881, 8.512, 4.625], [2.854, 9.164, 8.489], [6.075, 5.21, 5.927], [3.433, 1.408, 7.826], [0.495, 0.652, 7.616], [2.554, 5.748, 4.236], [10.67, 4.27, 0.477], [0.855, 0.636, 2.356], [3.098, 6.727, 6.684], [8.251, 4.165, 8.35], [9.863, 0.391, 4.852], [0.271, 3.733, 7.901], [5.894, 7.729, 7.748], [9.549, 2.71, 2.645], [3.005, 3.963, 7.094], [8.54, 1.163, 8.173], [5.31, 6.748, 3.558]], "Zn": [[7.614, 2.562, 7.233], [2.202, 7.5, 5.136], [9.079, 6.634, 0.124], [7.147, 3.917, 10.038], [10.2, 10.11, 1.535], [1.734, 4.598, 0.189], [6.363, 8.144, 9.592], [5.414, 0.692, 2.967], [9.176, 7.718, 3.278], [8.1, 1.765, 1.525], [0.8, 4.969, 4.467], [4.342, 9.09, 0.861], [3.886, 5.312, 2.847], [9.85, 3.619, 9.522], [9.484, 0.383, 6.716], [4.595, 8.541, 3.806], [7.048, 6.457, 4.737], [10.425, 1.014, 9.463], [4.031, 10.682, 8.938], [2.825, 2.386, 3.93], [4.077, 8.246, 7.277], [8.115, 10.512, 4.093], [6.95, 0.68, 9.246], [0.052, 2.284, 1.186], [9.993, 2.298, 4.464], [9.512, 4.555, 6.62], [1.305, 9.666, 7.44], [7.201, 9.383, 1.418]]}}, "structure_relaxed_by_dft": {"cubic_cell_side_angstrom": 10.719, "positions_angstrom": {"In": [[1.156, 10.239, 4.122], [4.028, 5.104, 5.652], [9.85, 7.722, 6.281], [1.389, 7.403, 2.178], [4.136, 5.707, 10.439], [6.55, 3.459, 4.468], [9.292, 4.694, 2.16], [6.49, 6.207, 1.826], [9.076, 8.984, 9.147], [4.653, 0.744, 6.133], [6.688, 9.29, 6.339], [4.81, 2.611, 0.958], [1.584, 5.463, 7.691], [1.413, 8.117, 9.871], [6.977, 5.882, 7.745], [4.495, 3.134, 8.425], [2.375, 0.451, 0.916], [1.65, 2.243, 6.847]], "O": [[4.382, 3.652, 4.12], [1.223, 1.719, 10.479], [5.71, 2.593, 6.595], [8.644, 9.319, 7.105], [8.034, 7.612, 1.649], [6.006, 2.331, 9.899], [7.305, 9.732, 10.168], [8.49, 3.148, 5.509], [10.488, 9.94, 10.31], [0.113, 8.08, 8.206], [0.08, 7.224, 0.475], [10.676, 8.842, 2.92], [5.527, 4.968, 8.993], [5.136, 4.693, 1.354], [7.561, 5.077, 3.395], [10.477, 6.063, 3.202], [9.045, 2.082, 10.623], [6.419, 2.247, 2.456], [7.924, 5.071, 0.582], [2.61, 8.625, 3.578], [8.416, 10.651, 2.151], [2.386, 8.966, 0.814], [2.642, 5.869, 1.413], [0.844, 8.838, 5.699], [5.725, 10.582, 7.838], [2.644, 0.87, 5.216], [0.299, 5.889, 6.121], [3.649, 1.528, 2.367], [4.297, 0.213, 0.068], [6.493, 0.413, 4.832], [8.42, 6.241, 6.264], [5.255, 7.434, 0.255], [3.402, 3.608, 10.297], [4.653, 9.245, 5.656], [1.066, 3.059, 4.809], [8.073, 7.126, 9.244], [2.249, 6.138, 9.497], [5.481, 9.56, 2.379], [7.971, 8.401, 4.629], [2.836, 9.143, 8.5], [6.053, 5.221, 5.884], [3.402, 1.412, 7.829], [0.492, 0.654, 7.602], [2.547, 5.765, 4.22], [10.633, 4.255, 0.462], [0.851, 0.66, 2.351], [3.079, 6.713, 6.69], [8.196, 4.146, 8.324], [9.89, 0.389, 4.838], [0.248, 3.725, 7.87], [5.92, 7.749, 7.681], [9.526, 2.724, 2.645], [2.98, 3.962, 7.086], [8.516, 1.173, 8.153], [5.297, 6.737, 3.531]], "Zn": [[7.565, 2.547, 7.198], [2.192, 7.502, 5.141], [9.074, 6.617, 0.093], [7.114, 3.917, 10.018], [10.194, 10.083, 1.499], [1.727, 4.561, 0.175], [6.333, 8.148, 9.536], [5.471, 0.635, 3.075], [9.198, 7.67, 3.214], [8.075, 1.774, 1.56], [0.805, 4.958, 4.452], [4.336, 9.068, 0.87], [3.882, 5.284, 2.836], [9.794, 3.601, 9.487], [9.462, 0.394, 6.693], [4.565, 8.517, 3.81], [7.055, 6.507, 4.728], [10.391, 1.015, 9.439], [4.016, 10.658, 8.94], [2.814, 2.384, 3.924], [4.071, 8.215, 7.298], [8.212, 10.396, 4.056], [6.926, 0.701, 9.239], [0.046, 2.269, 1.186], [9.959, 2.295, 4.454], [9.486, 4.546, 6.595], [1.304, 9.642, 7.415], [7.186, 9.366, 1.391]]}}, "run_times": ["r²SCAN response to a field in our DFT code, 4 runs (101 atoms): 30 to 37 s each on one H100."]}